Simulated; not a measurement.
{"series": "Ions by the loss of O from P(O)X, in the gas", "what_changes": "the ligand X", "about": "These values are gathered from the members' own records, and the series may have further members that aren't given here. A pair of members is compared in the methods that have both. The methods disagree on it if two put it in opposite orders, each by more than any stated margin, and it's otherwise too close to tell if one is within that margin. Signs are counted likewise. A percentage is null where the mean size is within the margin. Agreement between methods doesn't show that they're right.", "quantities": [{"quantity": "the threshold at 0 K of dissociative attachment, with the electron on what is lost, in eV", "methods_and_checks": ["A threshold is the least energy that an electron has to bring for the parts at rest, with no barrier or resonance calculated, and a negative one means that the step gives out energy. Single points in PySCF, in a triple-zeta basis with diffuse functions (quadruple zeta for CCSD(T)), on ωB97X-D3(BJ) structures, with a shared spin–orbit shift and, unless the value is vertical, zero-point energy. A member may never have been made. Each ion has the lowest form that any start reached. Other isomers weren't searched for, and may lie lower. Thresholds of attachment aren't checked against measurements."], "members": [{"member": "e⁻ + P(O)H → PH + O⁻ (X = H)", "ωB97M-V": 4.47, "PBE0-D3(BJ)": 4.21, "r²SCAN-D4": 4.18, "B2GP-PLYP-D3(BJ)": 4.36, "CCSD(T)": 4.4}, {"member": "e⁻ + POF → PF + O⁻ (X = F)", "ωB97M-V": 5.68, "PBE0-D3(BJ)": 5.4, "r²SCAN-D4": 5.42, "B2GP-PLYP-D3(BJ)": 5.55, "CCSD(T)": 5.62}, {"member": "e⁻ + POCl → PCl + O⁻ (X = Cl)", "ωB97M-V": 5.15, "PBE0-D3(BJ)": 4.9, "r²SCAN-D4": 4.93, "B2GP-PLYP-D3(BJ)": 5.06, "CCSD(T)": 5.1}, {"member": "e⁻ + POBr → PBr + O⁻ (X = Br)", "ωB97M-V": 5.07, "PBE0-D3(BJ)": 4.83, "r²SCAN-D4": 4.88, "B2GP-PLYP-D3(BJ)": 4.98, "CCSD(T)": 5.01}, {"member": "e⁻ + POI → PI + O⁻ (X = I)", "ωB97M-V": 4.89, "PBE0-D3(BJ)": 4.68, "r²SCAN-D4": 4.73, "B2GP-PLYP-D3(BJ)": 4.83, "CCSD(T)": 4.84}, {"member": "e⁻ + PO(OH) → P(OH) + O⁻ (X = OH, hydroxo)", "ωB97M-V": 5.74, "PBE0-D3(BJ)": 5.47, "r²SCAN-D4": 5.48, "B2GP-PLYP-D3(BJ)": 5.63, "CCSD(T)": 5.69}, {"member": "e⁻ + PO(OMe) → P(OMe) + O⁻ (X = OMe, methoxo)", "ωB97M-V": 5.77, "PBE0-D3(BJ)": 5.5, "r²SCAN-D4": 5.52, "B2GP-PLYP-D3(BJ)": 5.66, "CCSD(T)": 5.72}], "agreement": {"margin": 0.05, "all methods": {"on_each_member's_sign": {"agree": 7, "disagree": 0}, "on_each_pair's_order": {"agree": 19, "disagree": 0, "too_close_to_tell": 2}}, "PBE0-D3(BJ) against ωB97M-V": {"on_each_member's_sign": {"agree": 7, "disagree": 0}, "on_each_pair's_order": {"agree": 20, "disagree": 0, "too_close_to_tell": 1}, "mean_difference": -0.254, "mean_absolute_difference_as_percent_of_the_mean_size": 4.8, "mean_absolute_difference_in_changes_between_members_as_percent_of_their_mean_size": 4.7}, "r²SCAN-D4 against ωB97M-V": {"on_each_member's_sign": {"agree": 7, "disagree": 0}, "on_each_pair's_order": {"agree": 19, "disagree": 0, "too_close_to_tell": 2}, "mean_difference": -0.233, "mean_absolute_difference_as_percent_of_the_mean_size": 4.4, "mean_absolute_difference_in_changes_between_members_as_percent_of_their_mean_size": 9.2}, "B2GP-PLYP-D3(BJ) against ωB97M-V": {"on_each_member's_sign": {"agree": 7, "disagree": 0}, "on_each_pair's_order": {"agree": 20, "disagree": 0, "too_close_to_tell": 1}, "mean_difference": -0.1, "mean_absolute_difference_as_percent_of_the_mean_size": 1.9, "mean_absolute_difference_in_changes_between_members_as_percent_of_their_mean_size": 4.3}, "CCSD(T) against ωB97M-V": {"on_each_member's_sign": {"agree": 7, "disagree": 0}, "on_each_pair's_order": {"agree": 20, "disagree": 0, "too_close_to_tell": 1}, "mean_difference": -0.0557, "mean_absolute_difference_as_percent_of_the_mean_size": 1.1, "mean_absolute_difference_in_changes_between_members_as_percent_of_their_mean_size": 1.4}}}, {"quantity": "the threshold at 0 K of dissociative ionisation, in eV", "methods_and_checks": ["A threshold is the least energy that an electron has to bring for the parts at rest, with no barrier or resonance calculated, and a negative one means that the step gives out energy. Single points in PySCF, in a triple-zeta basis with diffuse functions (quadruple zeta for CCSD(T)), on ωB97X-D3(BJ) structures, with a shared spin–orbit shift and, unless the value is vertical, zero-point energy. A member may never have been made. Each ion has the lowest form that any start reached. Other isomers weren't searched for, and may lie lower. The check that follows covers only the members that are marked as within it. On 16 measured thresholds of dissociative ionisation (of halomethanes, three hydrides and three carbonyls), ωB97M-V is off by a mean of 0.25 eV (2.1%), which passes the limit of 3% that was set beforehand, as do its trends."], "members": [{"member": "e⁻ + P(O)H → PH⁺ + O + 2 e⁻ (X = H)", "ωB97M-V": 15.9, "PBE0-D3(BJ)": 15.82, "r²SCAN-D4": 16.06, "B2GP-PLYP-D3(BJ)": 15.79, "CCSD(T)": 15.93}, {"member": "e⁻ + POCl → PCl⁺ + O + 2 e⁻ (X = Cl)", "ωB97M-V": 15.65, "PBE0-D3(BJ)": 15.54, "r²SCAN-D4": 15.73, "B2GP-PLYP-D3(BJ)": 15.58, "CCSD(T)": 15.67}, {"member": "e⁻ + POBr → PBr⁺ + O + 2 e⁻ (X = Br)", "ωB97M-V": 15.4, "PBE0-D3(BJ)": 15.25, "r²SCAN-D4": 15.45, "B2GP-PLYP-D3(BJ)": 15.3, "CCSD(T)": 15.37}, {"member": "e⁻ + POI → PI⁺ + O + 2 e⁻ (X = I)", "ωB97M-V": 14.93, "PBE0-D3(BJ)": 14.75, "r²SCAN-D4": 14.94, "B2GP-PLYP-D3(BJ)": 14.78, "CCSD(T)": 14.81}, {"member": "e⁻ + PO(OH) → P(OH)⁺ + O + 2 e⁻ (X = OH, hydroxo)", "ωB97M-V": 15.49, "PBE0-D3(BJ)": 15.37, "r²SCAN-D4": 15.56, "B2GP-PLYP-D3(BJ)": 15.4, "CCSD(T)": 15.52}, {"member": "e⁻ + PO(OMe) → P(OMe)⁺ + O + 2 e⁻ (X = OMe, methoxo)", "ωB97M-V": 15.03, "PBE0-D3(BJ)": 14.9, "r²SCAN-D4": 15.06, "B2GP-PLYP-D3(BJ)": 14.9, "CCSD(T)": 15.04}], "agreement": {"margin": 0.05, "all methods": {"on_each_member's_sign": {"agree": 6, "disagree": 0}, "on_each_pair's_order": {"agree": 15, "disagree": 0}}, "PBE0-D3(BJ) against ωB97M-V": {"on_each_member's_sign": {"agree": 6, "disagree": 0}, "on_each_pair's_order": {"agree": 15, "disagree": 0}, "mean_difference": -0.128, "mean_absolute_difference_as_percent_of_the_mean_size": 0.8, "mean_absolute_difference_in_changes_between_members_as_percent_of_their_mean_size": 9.3}, "r²SCAN-D4 against ωB97M-V": {"on_each_member's_sign": {"agree": 6, "disagree": 0}, "on_each_pair's_order": {"agree": 15, "disagree": 0}, "mean_difference": 0.0667, "mean_absolute_difference_as_percent_of_the_mean_size": 0.4, "mean_absolute_difference_in_changes_between_members_as_percent_of_their_mean_size": 13.5}, "B2GP-PLYP-D3(BJ) against ωB97M-V": {"on_each_member's_sign": {"agree": 6, "disagree": 0}, "on_each_pair's_order": {"agree": 15, "disagree": 0}, "mean_difference": -0.108, "mean_absolute_difference_as_percent_of_the_mean_size": 0.7, "mean_absolute_difference_in_changes_between_members_as_percent_of_their_mean_size": 7.8}, "CCSD(T) against ωB97M-V": {"on_each_member's_sign": {"agree": 6, "disagree": 0}, "on_each_pair's_order": {"agree": 15, "disagree": 0}, "mean_difference": -0.01, "mean_absolute_difference_as_percent_of_the_mean_size": 0.3, "mean_absolute_difference_in_changes_between_members_as_percent_of_their_mean_size": 13.8}}}, {"quantity": "the threshold at 0 K of dissociative attachment, with the electron on what remains, in eV", "methods_and_checks": ["A threshold is the least energy that an electron has to bring for the parts at rest, with no barrier or resonance calculated, and a negative one means that the step gives out energy. Single points in PySCF, in a triple-zeta basis with diffuse functions (quadruple zeta for CCSD(T)), on ωB97X-D3(BJ) structures, with a shared spin–orbit shift and, unless the value is vertical, zero-point energy. A member may never have been made. Each ion has the lowest form that any start reached. Other isomers weren't searched for, and may lie lower. Thresholds of attachment aren't checked against measurements."], "members": [{"member": "e⁻ + P(O)H → PH⁻ + O (X = H)", "ωB97M-V": 4.91, "PBE0-D3(BJ)": 4.62, "r²SCAN-D4": 4.69, "B2GP-PLYP-D3(BJ)": 4.83, "CCSD(T)": 4.83}, {"member": "e⁻ + POCl → PCl⁻ + O (X = Cl)", "ωB97M-V": 5.44, "PBE0-D3(BJ)": 5.18, "r²SCAN-D4": 5.37, "B2GP-PLYP-D3(BJ)": 5.36, "CCSD(T)": 5.35}, {"member": "e⁻ + POBr → PBr⁻ + O (X = Br)", "ωB97M-V": 5.23, "PBE0-D3(BJ)": 4.99, "r²SCAN-D4": 5.19, "B2GP-PLYP-D3(BJ)": 5.16, "CCSD(T)": 5.13}, {"member": "e⁻ + POI → PI⁻ + O (X = I)", "ωB97M-V": 4.88, "PBE0-D3(BJ)": 4.67, "r²SCAN-D4": 4.88, "B2GP-PLYP-D3(BJ)": 4.85, "CCSD(T)": 4.79}, {"member": "e⁻ + PO(OH) → P(OH)⁻ + O (X = OH, hydroxo)", "ωB97M-V": 6.59, "PBE0-D3(BJ)": 6.31, "r²SCAN-D4": 6.45, "B2GP-PLYP-D3(BJ)": 6.5, "CCSD(T)": 6.5}, {"member": "e⁻ + PO(OMe) → P(OMe)⁻ + O (X = OMe, methoxo)", "ωB97M-V": 6.54, "PBE0-D3(BJ)": 6.25, "r²SCAN-D4": 6.39, "B2GP-PLYP-D3(BJ)": 6.46, "CCSD(T)": 6.45}], "agreement": {"margin": 0.05, "all methods": {"on_each_member's_sign": {"agree": 6, "disagree": 0}, "on_each_pair's_order": {"agree": 13, "disagree": 0, "too_close_to_tell": 2}}, "PBE0-D3(BJ) against ωB97M-V": {"on_each_member's_sign": {"agree": 6, "disagree": 0}, "on_each_pair's_order": {"agree": 13, "disagree": 0, "too_close_to_tell": 2}, "mean_difference": -0.262, "mean_absolute_difference_as_percent_of_the_mean_size": 4.7, "mean_absolute_difference_in_changes_between_members_as_percent_of_their_mean_size": 4.2}, "r²SCAN-D4 against ωB97M-V": {"on_each_member's_sign": {"agree": 6, "disagree": 0}, "on_each_pair's_order": {"agree": 13, "disagree": 0, "too_close_to_tell": 2}, "mean_difference": -0.103, "mean_absolute_difference_as_percent_of_the_mean_size": 1.8, "mean_absolute_difference_in_changes_between_members_as_percent_of_their_mean_size": 11.0}, "B2GP-PLYP-D3(BJ) against ωB97M-V": {"on_each_member's_sign": {"agree": 6, "disagree": 0}, "on_each_pair's_order": {"agree": 13, "disagree": 0, "too_close_to_tell": 2}, "mean_difference": -0.0717, "mean_absolute_difference_as_percent_of_the_mean_size": 1.3, "mean_absolute_difference_in_changes_between_members_as_percent_of_their_mean_size": 2.4}, "CCSD(T) against ωB97M-V": {"on_each_member's_sign": {"agree": 6, "disagree": 0}, "on_each_pair's_order": {"agree": 13, "disagree": 0, "too_close_to_tell": 2}, "mean_difference": -0.09, "mean_absolute_difference_as_percent_of_the_mean_size": 1.6, "mean_absolute_difference_in_changes_between_members_as_percent_of_their_mean_size": 0.7}}}]}